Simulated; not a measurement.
{"formula": "NiPtCuSn", "space_group": "F-43m", "property": "relaxed structure and formation energy", "method": {"name": "r²SCAN", "program": "our DFT code", "known_error": "On alloys and other crystals with few anions or none in our tests, it missed measured formation enthalpies by 0.05 eV per atom and volumes by 1.5% on average. Its competing phases and elements may have used any of our builds. Put on one zero, their energies agreed within 0.13 meV per atom in nine of ten, but about one magnetic run in fifty ended in another state."}, "notes": ["A learned potential took the relaxation's first steps, and DFT finished it. No distortion of lower symmetry was looked for, except any that an order of spins or orbitals brings, so the crystal may be unstable against one.", "The values with spin–orbit coupling rest on a further run, with no atom moved. All the others leave it out. In our tests on six compounds, our DFT code and VASP differed by 0.01 eV per atom on average in the coupling's effect on the formation energy.", "The hull is built from a list of measured and predicted phases of these elements, in the same method. Most of those were relaxed by a learned potential and then loosely by DFT, which in a few left the potential's cell as it was.", "In our tests the cohesive energies of 22 transition metals missed by 0.4 eV per atom on average, and a compound carries its elements' errors in proportion.", "The states at the Fermi level are averaged over about 0.1 eV.", "Our list of phases has no other structure of this formula, so none was compared.", "r²SCAN puts grey tin, the reference for Sn, about 0.1 eV per atom too far below white tin, the metal (against the real difference in Mehl et al., arXiv:2010.07168). So a metal's formation energy can be about 0.1 eV too high for each Sn atom, as our fit to measured intermetallics also finds, with a wide scatter. That changes its energy above the hull only where elemental Sn is a competing phase."], "structure": {"cell": {"a": 6.139}, "sites": [["Ni", "4a", 0, 0, 0], ["Pt", "4b", 0.5, 0.5, 0.5], ["Cu", "4c", 0.25, 0.25, 0.25], ["Sn", "4d", 0.75, 0.75, 0.75]], "relaxed_in": "r²SCAN", "before_relaxation": {"source": "a calculated one from the Open Quantum Materials Database", "space_group": "F-43m", "cell": {"a": 6.195}, "sites": [["Ni", "4a", 0, 0, 0], ["Pt", "4b", 0.5, 0.5, 0.5], ["Cu", "4c", 0.25, 0.25, 0.25], ["Sn", "4d", 0.75, 0.75, 0.75]]}}, "values": {"formation_energy_eV_per_atom": -0.19, "energy_above_hull_meV_per_atom": 114, "cohesive_energy_eV_per_atom": 4.56, "band_gap_eV": 0.0, "states_at_fermi_level_per_eV_per_atom": 0.47, "unenhanced_sommerfeld_coefficient_mJ_per_K2_per_mol_of_atoms": 1.1, "density_g_per_cm3": 12.52, "volume_Å3_per_atom": 14.46, "magnetic_order": "none", "formation_energy_with_spin_orbit_eV_per_atom": -0.173, "band_gap_with_spin_orbit_eV": 0.0, "states_at_fermi_level_with_spin_orbit_per_eV_per_atom": 0.47, "dimensions_of_bonding": 3, "is_polar": false, "nearest_neighbours_Å": {"Ni–Cu": 2.66, "Ni–Sn": 2.66, "Pt–Cu": 2.66}, "neighbours": {"Ni": "4 Cu at 2.66 Å, 4 Sn at 2.66 Å and 6 Pt at 3.07 Å", "Pt": "4 Cu at 2.66 Å, 4 Sn at 2.66 Å and 6 Ni at 3.07 Å", "Cu": "4 Ni at 2.66 Å, 4 Pt at 2.66 Å and 6 Sn at 3.07 Å", "Sn": "4 Ni at 2.66 Å, 4 Pt at 2.66 Å and 6 Cu at 3.07 Å"}, "lowest_mixture_of_other_formulas": [{"formula": "PtSn", "space_group": "P6_3/mmc", "share_of_atoms": 0.429, "formation_energy_eV_per_atom": -0.607, "structure_is_from": "the Materials Project"}, {"formula": "PtCu7", "space_group": "Fm-3m", "share_of_atoms": 0.286, "formation_energy_eV_per_atom": -0.088, "structure_is_from": "Alexandria"}, {"formula": "Ni", "share_of_atoms": 0.196}, {"formula": "Ni3Sn2", "space_group": "Pnma", "share_of_atoms": 0.089, "formation_energy_eV_per_atom": -0.215, "structure_is_from": "the Materials Project"}], "energy_above_that_mixture_meV_per_atom": 114}, "notes_on_the_results": {"notes": ["The formation energy is relative to ferromagnetic fcc Ni, fcc Pt, fcc Cu and grey Sn.", "No lower state came from starting with parallel or opposed spins."]}, "run_times": {"relaxation_and_ground_state": ["The learned potential PET-OMat, first guess at the structure, which DFT may not use (4 atoms): 15 s on 4 vCPUs (AMD EPYC).", "Our DFT code, r²SCAN single point, 7 runs: from 6 s (4 atoms, 8×8×8 k-mesh, light settings) to 12 s (8 atoms, 256 k-points, spin-polarised, light settings) on 4 vCPUs, summing to 62 s.", "Our DFT code, r²SCAN relaxation, 2 runs (4 atoms): 9 s (9×9×9 k-mesh, 5 steps) and 17 s (15×15×15 k-mesh, 4 steps) on 4 vCPUs (Intel Xeon).", "Our DFT code, r²SCAN single point with band energies (4 atoms, 9×9×9 k-mesh, bands at 132 k-points): 12 s on 4 vCPUs (Intel Xeon).", "Our DFT code, r²SCAN single point with density of states (4 atoms, 13×13×13 k-mesh): 12 s on 4 vCPUs (Intel Xeon).", "Our DFT code, r²SCAN+SOC single point with density of states (4 atoms, 13×13×13 k-mesh): 6 s on 16 vCPUs (AMD EPYC).", "Together these used 10 vCPU-minutes."]}}